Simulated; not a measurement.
{"formula": "Pt3Ga", "space_group": "P4/mbm", "property": "orbital make-up of the electronic states", "method": {"name": "r²SCAN, with Löwdin's projections of the states", "program": "our DFT code", "known_error": "In our tests on 61 crystals, our DFT code and VASP agreed within 0.05 eV on a centre and 1 point on a share nine times in ten, but another choice of orbitals often changes a share by 10 to 60% of itself, and typically moves a centre by 0.1 eV, or by 0.3 for an early metal's d and 0.7 for a metal's p."}, "notes": ["Our DFT code projects the states on free atoms' orbitals, made orthogonal by Löwdin's method, and our own script averages over energy, so counts and shares are approximate.", "A shell's centre is the mean energy of the middle 80% of its filled states, over all its element's atoms, and its marks are the means around their 10% and 90% points. Its count includes its share of the bonds, so a formally empty shell has one too.", "Energies are from the Fermi level, and states are counted down to −12 eV, or −17 for Ga 4s and Ga 4p. A shell may have gaps between its marks, so its centre is a mean and needn't be a level. Weight in a distant band can pull a mark far out, and the centre too.", "Densities of states are of both spins, and are converged to about 5%, except beside narrow peaks and in dips. Those at the Fermi level are averaged over about 0.1 eV, so beside a steep edge they take in its tail.", "The rest of the states lies in shells that aren't named, such as most elements' outer s, or in no orbital, as between the atoms. Most metals' empty p shells aren't projected on, so their neighbours' counts and shares take in part of that weight.", "These states are calculated without spin–orbit coupling, which would split Pt 5d."], "structure": {"cell": {"a": 5.499, "c": 7.918}, "sites": [["Pt", "4e", 0, 0, 0.246], ["Pt", "4g", 0.1902, 0.6902, 0], ["Pt", "4h", 0.2717, 0.7717, 0.5], ["Ga", "4f", 0, 0.5, 0.2621]], "relaxed_in": "r²SCAN", "starting_structure": "a measured one from the Crystallography Open Database"}, "values": {"filled_shells": {"Pt 5d": {"electrons_per_atom": 8.9, "centre_eV": -3.4, "lower_mark_eV": -6.0, "upper_mark_eV": -1.0}, "Ga 4s": {"electrons_per_atom": 1.2, "centre_eV": -7.2, "lower_mark_eV": -9.8, "upper_mark_eV": -0.9}, "Ga 4p": {"electrons_per_atom": 2.1, "centre_eV": -4.91, "lower_mark_eV": -7.8, "upper_mark_eV": -1.6}}, "states_at_the_fermi_level_per_eV_per_atom": 0.54, "mean_states_per_eV_per_atom_in_ranges_from_the_fermi_level": {"−1.5 to 0 eV": 0.88, "−0.3 to 0 eV": 0.57, "0 to 0.3 eV": 0.57, "0 to 1.5 eV": 0.29}, "shares_at_the_fermi_level_percent": {"Pt 5d": 88, "Ga 4s": 4, "Ga 4p": 4, "the rest": 5}, "states_at_the_fermi_level_per_eV_per_atom_of_its_element": {"Pt 5d": 0.63, "Ga 4s": 0.08, "Ga 4p": 0.076}}, "ground_state": {"method": "r²SCAN", "program": "our DFT code", "energy_above_hull_meV_per_atom": 0, "magnetic_order": "none"}, "notes_on_the_results": {"notes": ["Within 1.5 eV of the Fermi level the density of states, per eV and atom and averaged over about 0.1 eV, is highest (1.29) at the lower end of that range. Within 1.5 eV of the Fermi level it is lowest (0.071) at +0.70 eV."]}, "run_times": {"this_property": ["Our DFT code, r²SCAN single point with density of states (16 atoms, 245 k-points, 1,296-point k-mesh for the density of states): 73 s on 16 vCPUs (AMD EPYC)."]}}